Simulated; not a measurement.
{"formula": "Sc6Ni2Cu", "space_group": "Immm", "property": "plasma frequency and Fermi velocity", "method": {"name": "r²SCAN", "program": "The DFT code and BoltzTraP2 26.3.1", "known_error": "In our tests on 28 metals, its plasma frequencies missed the measured ones by 13% in the median and were mostly too high, most of all in the magnets Fe and FeSn, at 1.7 and 2.6 times the measured."}, "notes": ["BoltzTraP2 interpolated the bands from 729 irreducible k-points. The sums over the Fermi surface are at 300 K, without spin–orbit coupling. The plasma frequency is Drude's, unscreened. All electrons are taken to have one mean free path λ, which isn't calculated. Correlations that make electrons heavier are left out."], "structure": {"cell": {"a": 8.714, "b": 8.75, "c": 9.032}, "sites": [["Sc", "8l", 0, 0.2029, 0.1721], ["Sc", "8m", 0.3063, 0, 0.2421], ["Sc", "8n", 0.3201, 0.2757, 0], ["Ni", "4e", 0.1511, 0, 0], ["Ni", "4i", 0, 0, 0.3741], ["Cu", "2b", 0, 0.5, 0.5], ["Cu", "2d", 0.5, 0, 0.5]], "relaxed_in": "r²SCAN", "starting_structure": "a calculated one from the Alexandria database"}, "values": {"plasma_frequency_eV": 1.53, "rms_fermi_velocity_1e5_m_per_s": 1.22, "resistivity_times_mean_free_path_1e-16_ohm_m2": 29.4, "lowest_plasma_frequency_eV": 1.43, "highest_plasma_frequency_eV": 1.59, "resistivity_times_mean_free_path_along_best_axis_1e-16_ohm_m2": 26.9, "resistivity_times_mean_free_path_along_worst_axis_1e-16_ohm_m2": 36.0}, "ground_state": {"method": "r²SCAN", "program": "dft", "energy_above_hull_meV_per_atom": 29, "magnetic_order": "none"}, "notes_on_the_results": {"notes": ["The plasma frequency is 1.59 eV along b, 1.57 along c and 1.43 along a, with a root mean square of 1.53. On their own k-mesh, these sums have 1.15 states per eV and atom at the Fermi level.", "The resistivity times λ is 26.9 × 10⁻¹⁶ Ω m² along b, 27.1 along c and 36.0 along a, with a harmonic mean of 29.4."]}, "run_times": {"this_property": ["r²SCAN single point with band energies, 7 runs (18 atoms, 5×5×5 k-mesh): from 12 s (bands at 46 k-points) to 79 s (bands at 729 k-points) on 16 vCPUs (AMD EPYC), summing to 4.3 min.", "BoltzTraP2, band interpolation and Boltzmann transport, 4 runs (18 atoms, 11 bands): from 4 s (125 irreducible k-points) to 6 s (729 irreducible k-points) on 4 vCPUs (AMD EPYC), summing to 20 s.", "Together these used 70 vCPU-minutes."]}}